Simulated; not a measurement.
{"formula": "LiSbTe3O12", "space_group": "P2", "property": "orbital make-up of the electronic states", "method": {"name": "r²SCAN, with Löwdin's projections of the states", "program": "our DFT code", "known_error": "In our tests on 61 crystals, our DFT code and VASP agreed within 0.05 eV on a centre and 1 point on a share nine times in ten, but another choice of orbitals often changes a share by 10 to 60% of itself, and typically moves a centre by 0.1 eV, or by 0.3 for an early metal's d and 0.7 for a metal's p."}, "notes": ["Our DFT code projects the states on free atoms' orbitals, made orthogonal by Löwdin's method, and our own script averages over energy, so counts and shares are approximate.", "A shell's centre is the mean energy of the middle 80% of its filled states, over all its element's atoms, and its marks are the means around their 10% and 90% points. Its count includes its share of the bonds, so a formally empty shell has one too.", "What a shell has below the lowest energy that is counted, as in the 2s bands of N, O and F, is left out, so its count can be short.", "Energies are from the valence-band top, and states are counted down to −12 eV, or −17 for Sb 5s and Te 5s. A shell may have gaps between its marks, so its centre is a mean and needn't be a level. Weight in a distant band can pull a mark far out, and the centre too.", "The shares of the highest filled and the lowest empty state are means over any states that are degenerate with them. Those within 0.3 eV can differ, since a flatter band nearby can outweigh that state.", "The rest of the states lies in shells that aren't named, such as most elements' outer s, or in no orbital, as between the atoms. Most metals' empty p shells aren't projected on, so their neighbours' counts and shares take in part of that weight.", "These states are calculated without spin–orbit coupling, which would split Sb 5p and Te 5p.", "The remaining notes are on the crystal's structure and ground state.", "The gap in r²SCAN is typically 20 to 30% too narrow, by our tests."], "structure": {"cell": {"a": 4.819, "b": 8.416, "c": 5.175, "beta": 90.2}, "sites": [["Li", "1a", 0, -0.0061, 0], ["Sb", "1d", 0.5, 0.1011, 0.5], ["Te", "1a", 0, 0.5968, 0], ["Te", "1b", 0, 0.7824, 0.5], ["Te", "1c", 0.5, 0.2858, 0], ["O", "2e", 0.2068, 0.771, 0.8216], ["O", "2e", 0.2104, 0.6176, 0.3164], ["O", "2e", 0.239, 0.9404, 0.3571], ["O", "2e", 0.2535, 0.4471, 0.8611], ["O", "2e", 0.2815, 0.1213, 0.8232], ["O", "2e", 0.2879, 0.2686, 0.3062]], "relaxed_in": "r²SCAN", "starting_structure": "a calculated one from the Materials Project"}, "values": {"filled_shells": {"Sb 5s": {"electrons_per_atom": 0.7, "centre_eV": -8.1, "lower_mark_eV": -10.4, "upper_mark_eV": -5.5}, "Sb 5p": {"electrons_per_atom": 1.1, "centre_eV": -4.55, "lower_mark_eV": -7.0, "upper_mark_eV": -2.4}, "Te 5s": {"electrons_per_atom": 0.7, "centre_eV": -9.87, "lower_mark_eV": -11.5, "upper_mark_eV": -7.0}, "Te 5p": {"electrons_per_atom": 1.3, "centre_eV": -5.44, "lower_mark_eV": -7.5, "upper_mark_eV": -3.2}, "O 2p": {"electrons_per_atom": 5.0, "centre_eV": -2.35, "lower_mark_eV": -6.3, "upper_mark_eV": -0.5}}, "shares_within_0.3_eV_of_the_valence_band_top_percent": {"O 2p": 98, "the rest": 1}, "shares_within_0.3_eV_of_the_conduction_band_bottom_percent": {"O 2p": 43, "Te 5s": 30, "Sb 5s": 5, "Te 5p": 1, "the rest": 20}, "shares_of_the_highest_filled_state_percent": {"O 2p": 99, "the rest": 1}, "shares_of_the_lowest_empty_state_percent": {"O 2p": 41, "Te 5s": 29, "Sb 5s": 6, "Te 5p": 1, "the rest": 23}}, "ground_state": {"method": "r²SCAN", "program": "our DFT code", "energy_above_hull_meV_per_atom": 17, "magnetic_order": "none"}, "run_times": {"this_property": ["Our DFT code, r²SCAN single point with density of states (17 atoms, 75 k-points, 924-point k-mesh for the density of states): 90 s on 16 vCPUs (Intel Xeon)."]}}